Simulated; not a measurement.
{"formula": "C8H4F3NO3", "space_group": "Pnma", "property": "orbital make-up of the electronic states", "method": {"name": "r²SCAN+rVV10, with Löwdin's projections of the states", "program": "our DFT code", "known_error": "In our tests on 61 crystals, our DFT code and VASP agreed within 0.05 eV on a centre and 1 point on a share nine times in ten, but another choice of orbitals often changes a share by 10 to 60% of itself, and typically moves a centre by 0.1 eV, or by 0.3 for an early metal's d and 0.7 for a metal's p."}, "notes": ["Our DFT code projects the states on free atoms' orbitals, made orthogonal by Löwdin's method, and our own script averages over energy, so counts and shares are approximate.", "A shell's centre is the mean energy of the middle 80% of its filled states, over all its element's atoms, and its marks are the means around their 10% and 90% points. Its count includes its share of the bonds, so a formally empty shell has one too.", "What a shell has below the lowest energy that is counted, as in the 2s bands of N, O and F, is left out, so its count can be short.", "Energies are from the valence-band top, and states are counted down to −12 eV. A shell may have gaps between its marks, so its centre is a mean and needn't be a level. Weight in a distant band can pull a mark far out, and the centre too.", "The shares of the highest filled and the lowest empty state are means over any states that are degenerate with them. Those within 0.3 eV can differ, since a flatter band nearby can outweigh that state.", "The rest of the states lies in shells that aren't named, such as most elements' outer s, or in no orbital, as between the atoms.", "The remaining notes are on the crystal's structure and ground state.", "In a crystal of molecules, the gap in r²SCAN+rVV10 was typically 35 to 45% narrower than by G₀W₀ in our tests."], "structure": {"cell": {"a": 11.693, "b": 6.349, "c": 10.602}, "sites": [["C", "4c", 0.0139, 0.25, 0.0971], ["C", "4c", 0.0435, 0.25, 0.9704], ["C", "4c", 0.3126, 0.25, 0.4579], ["C", "4c", 0.345, 0.25, 0.5832], ["C", "4c", 0.3626, 0.25, 0.2335], ["C", "4c", 0.3986, 0.25, 0.3665], ["C", "4c", 0.4564, 0.25, 0.1295], ["C", "4c", 0.459, 0.25, 0.6214], ["H", "4c", 0.0812, 0.25, 0.1668], ["H", "4c", 0.1327, 0.25, 0.9425], ["H", "4c", 0.2234, 0.25, 0.431], ["H", "4c", 0.4802, 0.25, 0.7207], ["O", "4c", 0.1554, 0.25, 0.6456], ["O", "4c", 0.2637, 0.25, 0.1996], ["O", "4c", 0.2857, 0.25, 0.7907], ["N", "4c", 0.2556, 0.25, 0.6802], ["F", "4c", 0.4089, 0.25, 0.0163], ["F", "8d", 0.0241, 0.0794, 0.3605]], "relaxed_in": "r²SCAN+rVV10", "starting_structure": "a measured one from the Crystallography Open Database"}, "values": {"filled_shells": {"C 2p": {"electrons_per_atom": 2.5, "centre_eV": -4.5, "lower_mark_eV": -9.3, "upper_mark_eV": -0.4}, "H 1s": {"electrons_per_atom": 0.7, "centre_eV": -5.07, "lower_mark_eV": -9.6, "upper_mark_eV": -2.5}, "O 2p": {"electrons_per_atom": 4.4, "centre_eV": -2.76, "lower_mark_eV": -7.2, "upper_mark_eV": -0.2}, "N 2p": {"electrons_per_atom": 2.0, "centre_eV": -7.1, "lower_mark_eV": -9.4, "upper_mark_eV": -5.8}, "F 2p": {"electrons_per_atom": 5.2, "centre_eV": -4.99, "lower_mark_eV": -8.7, "upper_mark_eV": -3.2}}, "shares_within_0.3_eV_of_the_valence_band_top_percent": {"O 2p": 46, "C 2p": 45, "F 2p": 5, "the rest": 4}, "shares_within_0.3_eV_of_the_conduction_band_bottom_percent": {"C 2p": 40, "O 2p": 38, "N 2p": 20, "the rest": 2}, "shares_of_the_highest_filled_state_percent": {"C 2p": 84, "O 2p": 15, "the rest": 1}, "shares_of_the_lowest_empty_state_percent": {"C 2p": 43, "O 2p": 37, "N 2p": 18, "the rest": 2}}, "ground_state": {"method": "r²SCAN+rVV10", "program": "our DFT code", "energy_above_hull_meV_per_atom": 431, "magnetic_order": "none"}, "notes_on_the_results": {"notes": ["The remaining notes are on the crystal's structure and ground state.", "Its volume ends 8% smaller than in the measured structure from which it began. The calculation leaves out thermal and zero-point expansion."]}, "run_times": {"this_property": ["Our DFT code, r²SCAN+rVV10 single point with density of states (76 atoms, 36 k-points, 270-point k-mesh for the density of states): 3.5 min on 16 vCPUs (Intel Xeon)."]}}